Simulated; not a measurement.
{"material": "amorphous Mg₀.₈Si₀.₂O₀.₇₃N₀.₃₁ on monolayer MoS₂", "family": "amorphous insulators on monolayer channels", "design": {"channel": "MoS2", "host": "Mg", "guest": "Si", "share": 0.2, "nitrogen": 0.3}, "what": "one periodic stack of amorphous Mg₀.₈Si₀.₂O₀.₇₃N₀.₃₁ and monolayer MoS₂, with two interfaces", "formula": "Mg58Mo12H8N24O56S24Si15", "method": "A stack is periodic, with one perfect trigonal prismatic sheet of 12 formula units between the two faces of a film of the insulator. The film was melted and quenched alone by the learned potential PET-MAD, with every mass set to 25 u, and four hydrogens on each face, which extra anions balance (two H₂O in an oxide). Restraints kept it within 21 Å, the anions apart, and each hydrogen on an anion near its face. That potential, with D3's dispersion, laid the sheet on the film and set the stack's height. Then r²SCAN+rVV10 relaxed its atoms for up to about eight steps at Γ, and r²SCAN at one other k-point lined up the sheet and the film's middle by the potentials at their atoms. The insulator's edges are medians over 6 cells of the glass alone, which PET-MAD quenched and r²SCAN relaxed. They are from PBE0 with 1/ε∞ of exact exchange, in one snapshot of PET-MAD's zero-point and 300 K vibrations. The sheet is cut from the 2H crystal, as r²SCAN+rVV10 relaxes that. Its edges are the free sheet's in HSE06, each moved as spin–orbit coupling moves r²SCAN's. The code is our DFT code, but for the crystal, the spin–orbit shifts and the glass's ε∞, which are VASP's.", "check_against_measurements": {"summary": "This method failed its check, against 20 barriers for holes by photoemission on MoS₂ and WS₂ of one or more layers. A change of insulator was 1.31 eV off (root mean square), where 0.5 was allowed and predicting no change gives 1.28. The values were 1.0 eV off, and the worst, one each of TiO₂ and ZnO, 2.5 eV. Three changes of channel on silica were 0.95 eV off, against 0.57. Six conduction edges by internal photoemission were from 0.4 eV too low to 1.4 eV too high. These figures are from before hydrogen was tethered to the anions in the melt. The channel's gap, which the barrier for electrons subtracts, is unchecked, as are the density, the permittivity and the bonds.", "properties": {}}, "caveats": ["The barriers rest on the dipoles of the film's faces, which the potential and the assumed amount of hydrogen set, and the standard errors leave that out. The potential feels no long-range field, and nothing keeps a film unpolarised. So a stack's barriers are for the film's middle, between faces whose own can differ by 2 eV. An insulator that is grown on a sheet may meet it quite differently, and its screening of the sheet's gap isn't included.", "A stack has a gap if r²SCAN gives it over 0.3 eV at its one k-point. The others are averaged in, and the mean is unsound if they are the majority.", "By our own rule, a cell is partly crystallised if its cations' strongest Bragg peak is over half a perfect crystal's. Glassy ones have 0.15 to 0.4 of it, and some lie between.", "The hybrid's gaps of these glasses can miss those of real films by about 2 eV either way. Silica's is 9.9 eV against a measured 8.9 (Afanas'ev and Stesmans, 2000).", "The quick quench leaves defects in some films, such as molecules of water, or silicon with under four anions."], "this_stack": {"electron_barrier_ev": 2.292, "hole_barrier_ev": 0.153, "r2scan_gap_at_one_k_point_ev": 0.701}, "mean_of_all_stacks": {"electron_barrier_ev": null, "hole_barrier_ev": null, "percent_with_a_gap": 31.25}, "partly_crystallised": false, "strongest_bragg_peak_of_the_cations": 0.18, "closest_pair_across_without_hydrogen": {"atoms": "S–Mg", "angstrom": 2.56}, "hydrogens_on_no_anion": 0, "oxygens_with_two_or_more_hydrogens": 0, "silicons_with_under_four_anions": 0, "quench_ps": 14.4, "structure_from_learned_potential": {"lattice_angstrom": [[11.0, 0.0, 0.0], [-5.5, 9.526, 0.0], [0.0, 0.0, 26.212]], "sites_fractional": [["Mo", 0.1317, 0.657, 0.0582], ["S", 0.7986, 0.3241, 0.9984], ["S", 0.8002, 0.324, 0.1172], ["Mo", 0.299, 0.991, 0.0582], ["S", 0.9649, 0.6582, 0.9993], ["S", 0.966, 0.6573, 0.1178], ["Mo", 0.1323, 0.1559, 0.0572], ["S", 0.8005, 0.8249, 0.9981], ["S", 0.7987, 0.8232, 0.1169], ["Mo", 0.2987, 0.4877, 0.0567], ["S", 0.9657, 0.1565, 0.998], ["S", 0.9667, 0.1587, 0.1162], ["Mo", 0.4661, 0.8243, 0.0581], ["S", 0.1334, 0.4902, 0.9987], ["S", 0.1331, 0.4893, 0.1166], ["Mo", 0.4648, 0.322, 0.0583], ["S", 0.1326, 0.9889, 0.9985], ["S", 0.1326, 0.9909, 0.1175], ["Mo", 0.633, 0.6576, 0.0572], ["S", 0.3001, 0.3213, 0.9977], ["S", 0.2972, 0.3221, 0.1163], ["Mo", 0.7997, 0.9907, 0.0578], ["S", 0.4663, 0.6585, 0.9981], ["S", 0.4623, 0.6535, 0.1156], ["Mo", 0.6326, 0.1575, 0.0583], ["S", 0.298, 0.8241, 0.9995], ["S", 0.2996, 0.8246, 0.1173], ["Mo", 0.8008, 0.4908, 0.0581], ["S", 0.4656, 0.1564, 0.9989], ["S", 0.4655, 0.1569, 0.1178], ["Mo", 0.9659, 0.824, 0.0583], ["S", 0.6328, 0.4892, 0.9986], ["S", 0.6342, 0.4912, 0.1165], ["Mo", 0.9652, 0.323, 0.0573], ["S", 0.6331, 0.9915, 0.9989], ["S", 0.6335, 0.991, 0.1175], ["Mg", 0.9225, 0.5219, 0.6593], ["O", 0.4881, 0.9655, 0.8002], ["Mg", 0.4316, 0.035, 0.6275], ["Mg", 0.6863, 0.2965, 0.6824], ["Mg", 0.7069, 0.1856, 0.4192], ["O", 0.4729, 0.3521, 0.322], ["Si", 0.5632, 0.8542, 0.4574], ["O", 0.6666, 0.5912, 0.2774], ["Mg", 0.6968, 0.2674, 0.5243], ["Mg", 0.001, 0.1867, 0.2713], ["N", 0.523, 0.1311, 0.2671], ["Mg", 0.6287, 0.3025, 0.3222], ["Mg", 0.7592, 0.1699, 0.8206], ["N", 0.9193, 0.0073, 0.2339], ["N", 0.3922, 0.3793, 0.5936], ["Mg", 0.4675, 0.2437, 0.8543], ["Si", 0.1654, 0.0628, 0.448], ["O", 0.3152, 0.4231, 0.8052], ["Mg", 0.9277, 0.3044, 0.5848], ["Mg", 0.0288, 0.0995, 0.7322], ["O", 0.8628, 0.3283, 0.6496], ["N", 0.479, 0.1923, 0.6842], ["O", 0.9024, 0.8386, 0.681], ["O", 0.9914, 0.8766, 0.5393], ["Si", 0.1157, 0.8519, 0.5653], ["O", 0.5816, 0.7519, 0.2097], ["O", 0.6738, 0.8062, 0.4846], ["Mg", 0.2028, 0.052, 0.8179], ["O", 0.7814, 0.9784, 0.827], ["O", 0.5, 0.4701, 0.446], ["O", 0.5502, 0.6686, 0.8307], ["O", 0.1575, 0.4075, 0.4883], ["O", 0.2561, 0.7005, 0.2342], ["O", 0.1509, 0.5625, 0.3331], ["Mg", 0.0276, 0.2283, 0.3949], ["O", 0.2005, 0.1316, 0.6967], ["O", 0.7279, 0.4987, 0.6617], ["O", 0.9959, 0.941, 0.778], ["O", 0.0203, 0.784, 0.3053], ["Mg", 0.6092, 0.5528, 0.7118], ["Mg", 0.0333, 0.4874, 0.4824], ["Mg", 0.1062, 0.3193, 0.8263], ["O", 0.5345, 0.4447, 0.8591], ["O", 0.2773, 0.8966, 0.6749], ["Si", 0.2797, 0.4399, 0.7437], ["Si", 0.2371, 0.4773, 0.3224], ["Mg", 0.1272, 0.9461, 0.666], ["N", 0.3937, 0.4014, 0.71], ["O", 0.2201, 0.3888, 0.3767], ["O", 0.4993, 0.9139, 0.5025], ["N", 0.8594, 0.6744, 0.4523], ["Mg", 0.4356, 0.7533, 0.6754], ["N", 0.0672, 0.1129, 0.851], ["O", 0.1386, 0.525, 0.8247], ["Mg", 0.3888, 0.2026, 0.2516], ["Mg", 0.6158, 0.6022, 0.2015], ["Si", 0.5009, 0.0039, 0.3157], ["O", 0.5145, 0.9077, 0.6199], ["Mg", 0.5852, 0.3948, 0.6028], ["Mg", 0.2358, 0.3025, 0.647], ["O", 0.2855, 0.8979, 0.5603], ["N", 0.436, 0.7189, 0.4227], ["Mg", 0.9612, 0.4736, 0.3756], ["N", 0.3311, 0.0457, 0.8706], ["Mg", 0.7532, 0.9895, 0.3531], ["O", 0.1751, 0.0239, 0.5986], ["Mg", 0.7005, 0.4891, 0.4254], ["Mg", 0.5708, 0.8518, 0.834], ["N", 0.1041, 0.3132, 0.7384], ["O", 0.9166, 0.1579, 0.3356], ["O", 0.2122, 0.0937, 0.2911], ["N", 0.931, 0.3127, 0.8664], ["Mg", 0.4375, 0.2687, 0.4468], ["Si", 0.4321, 0.5117, 0.8508], ["N", 0.8097, 0.9326, 0.6008], ["Mg", 0.0392, 0.9396, 0.2653], ["O", 0.6587, 0.2733, 0.8497], ["O", 0.5428, 0.2079, 0.5747], ["Mg", 0.2589, 0.4193, 0.5514], ["Mg", 0.864, 0.5988, 0.5288], ["Mg", 0.1685, 0.7355, 0.2913], ["Si", 0.1634, 0.7336, 0.6599], ["Si", 0.3593, 0.9233, 0.8459], ["Mg", 0.7131, 0.9169, 0.2426], ["Mg", 0.3288, 0.4999, 0.4383], ["Mg", 0.6713, 0.9903, 0.5715], ["N", 0.3312, 0.8874, 0.3335], ["Si", 0.789, 0.8963, 0.6635], ["O", 0.9072, 0.5529, 0.8349], ["O", 0.6318, 0.2936, 0.4558], ["O", 0.3251, 0.6072, 0.7333], ["Mg", 0.8207, 0.6736, 0.3299], ["Mg", 0.1824, 0.6545, 0.7678], ["O", 0.8879, 0.8083, 0.8603], ["O", 0.0858, 0.2621, 0.59], ["N", 0.0122, 0.0725, 0.4485], ["Mg", 0.3454, 0.9712, 0.4912], ["Mg", 0.9294, 0.7385, 0.7437], ["O", 0.6783, 0.9906, 0.4233], ["O", 0.1751, 0.3502, 0.282], ["O", 0.3352, 0.5025, 0.8972], ["Mg", 0.0393, 0.7465, 0.8676], ["O", 0.8413, 0.0351, 0.7], ["Si", 0.0021, 0.4905, 0.8604], ["N", 0.2934, 0.1274, 0.4931], ["Mg", 0.7102, 0.6327, 0.837], ["Mg", 0.2123, 0.9713, 0.3533], ["Si", 0.0351, 0.738, 0.4521], ["O", 0.8884, 0.4341, 0.5376], ["Mg", 0.2783, 0.7411, 0.3899], ["Mg", 0.3719, 0.7732, 0.5678], ["Mg", 0.0191, 0.0563, 0.5777], ["Mg", 0.844, 0.8558, 0.4325], ["O", 0.2045, 0.8116, 0.8165], ["Mg", 0.2648, 0.6294, 0.8961], ["N", 0.4149, 0.8302, 0.8841], ["N", 0.6973, 0.6056, 0.5642], ["Mg", 0.8979, 0.2481, 0.7115], ["N", 0.4141, 0.5748, 0.309], ["O", 0.7845, 0.4737, 0.3569], ["Mg", 0.5482, 0.7318, 0.3567], ["O", 0.0808, 0.6272, 0.4241], ["Mg", 0.7599, 0.4204, 0.7894], ["Si", 0.4975, 0.4866, 0.2859], ["O", 0.7416, 0.5883, 0.7671], ["Si", 0.371, 0.232, 0.7162], ["Mg", 0.517, 0.1138, 0.7524], ["O", 0.419, 0.6259, 0.5471], ["Mg", 0.2676, 0.2549, 0.3368], ["N", 0.0403, 0.7327, 0.6157], ["Mg", 0.7937, 0.8117, 0.541], ["O", 0.3756, 0.1852, 0.7767], ["O", 0.2648, 0.1531, 0.3961], ["N", 0.0557, 0.6576, 0.7119], ["N", 0.737, 0.2481, 0.7519], ["O", 0.9197, 0.316, 0.4277], ["O", 0.0755, 0.6059, 0.9063], ["O", 0.8014, 0.16, 0.5342], ["O", 0.7556, 0.8045, 0.3637], ["O", 0.2543, 0.6674, 0.6338], ["Mg", 0.5626, 0.5967, 0.504], ["O", 0.0774, 0.7162, 0.5126], ["N", 0.1515, 0.8998, 0.4305], ["Si", 0.9205, 0.9582, 0.8327], ["N", 0.4449, 0.4089, 0.2263], ["O", 0.587, 0.1315, 0.3599], ["N", 0.5876, 0.9108, 0.3023], ["Mg", 0.5207, 0.594, 0.6021], ["O", 0.6272, 0.7385, 0.6726], ["Mg", 0.4401, 0.7358, 0.2563], ["Mg", 0.3458, 0.1884, 0.5637], ["Mg", 0.9616, 0.2056, 0.4881], ["Mg", 0.8308, 0.6902, 0.6263], ["H", 0.3544, 0.4019, 0.2135], ["H", 0.5634, 0.1187, 0.2338], ["H", 0.9347, 0.0101, 0.1955], ["H", 0.22, 0.6612, 0.2013], ["H", 0.0782, 0.1303, 0.8893], ["H", 0.7038, 0.3135, 0.8818], ["H", 0.4462, 0.8771, 0.9187], ["H", 0.9104, 0.2731, 0.9024]]}, "structure_after_r2scan": {"lattice_angstrom": [[11.0, 0.0, 0.0], [-5.5, 9.526, 0.0], [0.0, 0.0, 26.212]], "sites_fractional": [["Mo", 0.1517, 0.7112, 0.0548], ["S", 0.8177, 0.377, 0.9946], ["S", 0.818, 0.3774, 0.114], ["Mo", 0.3175, 0.044, 0.0546], ["S", 0.9857, 0.7121, 0.9948], ["S", 0.9847, 0.7112, 0.1142], ["Mo", 0.1504, 0.2092, 0.0549], ["S", 0.8179, 0.8781, 0.994], ["S", 0.8164, 0.8762, 0.1132], ["Mo", 0.3187, 0.5421, 0.0546], ["S", 0.9846, 0.21, 0.9949], ["S", 0.9833, 0.2099, 0.1141], ["Mo", 0.4828, 0.8763, 0.054], ["S", 0.1546, 0.5438, 0.9965], ["S", 0.1515, 0.5432, 0.1144], ["Mo", 0.4835, 0.3752, 0.055], ["S", 0.1513, 0.0438, 0.9945], ["S", 0.1503, 0.0428, 0.1146], ["Mo", 0.6504, 0.7117, 0.0536], ["S", 0.3177, 0.3741, 0.9954], ["S", 0.3165, 0.3751, 0.1142], ["Mo", 0.8172, 0.0434, 0.0543], ["S", 0.4832, 0.7093, 0.9942], ["S", 0.4827, 0.7101, 0.1129], ["Mo", 0.6508, 0.2107, 0.0545], ["S", 0.3158, 0.8785, 0.995], ["S", 0.318, 0.8778, 0.1143], ["Mo", 0.8196, 0.5445, 0.0541], ["S", 0.4837, 0.21, 0.9946], ["S", 0.4842, 0.2096, 0.1146], ["Mo", 0.9841, 0.8774, 0.0542], ["S", 0.6506, 0.5428, 0.9948], ["S", 0.6527, 0.5457, 0.113], ["Mo", 0.984, 0.3765, 0.0545], ["S", 0.6505, 0.0439, 0.9946], ["S", 0.65, 0.0428, 0.114], ["Mg", 0.9073, 0.4994, 0.6623], ["O", 0.4743, 0.9497, 0.8039], ["Mg", 0.42, 0.0085, 0.6287], ["Mg", 0.664, 0.267, 0.6763], ["Mg", 0.7131, 0.1813, 0.4194], ["O", 0.4732, 0.353, 0.324], ["Si", 0.5706, 0.8525, 0.4562], ["O", 0.6647, 0.5877, 0.2776], ["Mg", 0.6991, 0.2523, 0.5252], ["Mg", 0.0154, 0.1972, 0.2692], ["N", 0.5317, 0.1388, 0.267], ["Mg", 0.6323, 0.3077, 0.3232], ["Mg", 0.7338, 0.1435, 0.8185], ["N", 0.9276, 0.0164, 0.2319], ["N", 0.3938, 0.3726, 0.5952], ["Mg", 0.4486, 0.2224, 0.8539], ["Si", 0.175, 0.053, 0.4517], ["O", 0.2943, 0.3983, 0.8084], ["Mg", 0.9261, 0.2934, 0.5841], ["Mg", 0.0118, 0.0756, 0.7334], ["O", 0.8538, 0.3084, 0.6485], ["N", 0.456, 0.1636, 0.6856], ["O", 0.8902, 0.8185, 0.6825], ["O", 0.9972, 0.8709, 0.5445], ["Si", 0.1197, 0.8391, 0.5677], ["O", 0.5874, 0.7547, 0.2076], ["O", 0.6793, 0.8027, 0.4836], ["Mg", 0.1829, 0.0276, 0.8208], ["O", 0.7607, 0.9519, 0.8279], ["O", 0.5027, 0.4636, 0.4455], ["O", 0.5289, 0.6444, 0.8315], ["O", 0.159, 0.3848, 0.4838], ["O", 0.2686, 0.721, 0.232], ["O", 0.1617, 0.5805, 0.3348], ["Mg", 0.0318, 0.2206, 0.4], ["O", 0.1834, 0.1079, 0.6993], ["O", 0.7173, 0.4808, 0.6607], ["O", 0.9786, 0.9172, 0.7805], ["O", 0.0251, 0.791, 0.309], ["Mg", 0.5922, 0.5287, 0.7099], ["Mg", 0.0216, 0.4508, 0.4758], ["Mg", 0.0823, 0.2918, 0.8256], ["O", 0.5138, 0.4225, 0.8627], ["O", 0.2765, 0.8649, 0.6799], ["Si", 0.2628, 0.4166, 0.7462], ["Si", 0.2345, 0.485, 0.3194], ["Mg", 0.1288, 0.9232, 0.6709], ["N", 0.3766, 0.3769, 0.7132], ["O", 0.2173, 0.3865, 0.3713], ["O", 0.5098, 0.9137, 0.5022], ["N", 0.869, 0.6715, 0.454], ["Mg", 0.4233, 0.7352, 0.6774], ["N", 0.0456, 0.0871, 0.8537], ["O", 0.1209, 0.5036, 0.8273], ["Mg", 0.3896, 0.2022, 0.2552], ["Mg", 0.6124, 0.5978, 0.2048], ["Si", 0.5151, 0.0115, 0.3152], ["O", 0.5097, 0.8869, 0.6201], ["Mg", 0.5915, 0.3965, 0.5975], ["Mg", 0.2391, 0.2937, 0.6477], ["O", 0.2918, 0.888, 0.5639], ["N", 0.4408, 0.7167, 0.4222], ["Mg", 0.9682, 0.4845, 0.3732], ["N", 0.3138, 0.0255, 0.8749], ["Mg", 0.7735, 0.986, 0.3517], ["O", 0.1826, 0.0096, 0.6045], ["Mg", 0.7075, 0.4868, 0.4263], ["Mg", 0.5509, 0.8277, 0.8347], ["N", 0.0861, 0.2903, 0.741], ["O", 0.9677, 0.1154, 0.3362], ["O", 0.2176, 0.0995, 0.295], ["N", 0.9069, 0.2861, 0.8648], ["Mg", 0.4452, 0.2632, 0.4516], ["Si", 0.412, 0.4893, 0.8532], ["N", 0.802, 0.9125, 0.602], ["Mg", 0.0246, 0.957, 0.2832], ["O", 0.6395, 0.2542, 0.8474], ["O", 0.5535, 0.2034, 0.5793], ["Mg", 0.2657, 0.4078, 0.5483], ["Mg", 0.8694, 0.5877, 0.5287], ["Mg", 0.1784, 0.7488, 0.2909], ["Si", 0.1541, 0.7061, 0.662], ["Si", 0.3425, 0.9038, 0.8489], ["Mg", 0.7206, 0.9245, 0.2388], ["Mg", 0.3335, 0.4965, 0.4343], ["Mg", 0.6671, 0.9744, 0.5699], ["N", 0.3458, 0.8931, 0.333], ["Si", 0.7756, 0.8744, 0.6645], ["O", 0.8886, 0.5285, 0.8321], ["O", 0.6399, 0.2906, 0.4576], ["O", 0.3104, 0.585, 0.7362], ["Mg", 0.8215, 0.6694, 0.3299], ["Mg", 0.1686, 0.6338, 0.7696], ["O", 0.8654, 0.7816, 0.8618], ["O", 0.0805, 0.2385, 0.5818], ["N", 0.0203, 0.0585, 0.451], ["Mg", 0.3504, 0.9616, 0.4944], ["Mg", 0.9117, 0.7146, 0.7444], ["O", 0.6847, 0.9853, 0.4202], ["O", 0.1543, 0.385, 0.272], ["O", 0.3182, 0.4866, 0.9], ["Mg", 0.0162, 0.7205, 0.8672], ["O", 0.8249, 0.0122, 0.7013], ["Si", 0.9779, 0.464, 0.86], ["N", 0.3001, 0.1186, 0.4979], ["Mg", 0.6879, 0.6074, 0.8365], ["Mg", 0.2264, 0.9739, 0.3564], ["Si", 0.0447, 0.732, 0.455], ["O", 0.8929, 0.4218, 0.5351], ["Mg", 0.2832, 0.7454, 0.3916], ["Mg", 0.3651, 0.7536, 0.569], ["Mg", 0.0176, 0.0312, 0.5878], ["Mg", 0.8516, 0.8502, 0.4319], ["O", 0.1883, 0.7917, 0.8194], ["Mg", 0.2387, 0.6048, 0.8932], ["N", 0.3934, 0.8044, 0.8855], ["N", 0.6998, 0.5975, 0.5623], ["Mg", 0.8815, 0.2255, 0.7114], ["N", 0.4139, 0.5767, 0.308], ["O", 0.7881, 0.4785, 0.3563], ["Mg", 0.5529, 0.7371, 0.3557], ["O", 0.086, 0.6182, 0.4281], ["Mg", 0.7405, 0.3968, 0.786], ["Si", 0.495, 0.4852, 0.2876], ["O", 0.7216, 0.5656, 0.7666], ["Si", 0.3532, 0.2075, 0.7188], ["Mg", 0.4991, 0.0887, 0.7519], ["O", 0.4184, 0.6152, 0.5447], ["Mg", 0.2718, 0.2501, 0.3446], ["N", 0.0404, 0.7196, 0.6181], ["Mg", 0.8008, 0.8044, 0.5391], ["O", 0.3574, 0.1602, 0.7795], ["O", 0.2784, 0.1492, 0.4012], ["N", 0.0421, 0.6345, 0.7137], ["N", 0.7174, 0.2243, 0.7489], ["O", 0.9204, 0.3155, 0.4159], ["O", 0.0454, 0.5773, 0.9071], ["O", 0.8067, 0.1463, 0.5335], ["O", 0.7591, 0.7967, 0.3633], ["O", 0.244, 0.64, 0.6344], ["Mg", 0.5654, 0.5951, 0.5019], ["O", 0.0847, 0.716, 0.5162], ["N", 0.167, 0.8924, 0.4329], ["Si", 0.9001, 0.933, 0.8344], ["N", 0.4394, 0.4055, 0.2279], ["O", 0.6004, 0.1386, 0.359], ["N", 0.6043, 0.9208, 0.3007], ["Mg", 0.5229, 0.5918, 0.6011], ["O", 0.6138, 0.7186, 0.6729], ["Mg", 0.4475, 0.7437, 0.2562], ["Mg", 0.3489, 0.1763, 0.5692], ["Mg", 0.9954, 0.1803, 0.504], ["Mg", 0.8311, 0.6792, 0.6255], ["H", 0.3473, 0.3981, 0.2167], ["H", 0.5699, 0.1261, 0.2333], ["H", 0.9519, 0.0077, 0.1952], ["H", 0.2203, 0.6545, 0.2051], ["H", 0.0547, 0.1073, 0.8918], ["H", 0.6872, 0.2976, 0.8788], ["H", 0.4321, 0.8505, 0.9197], ["H", 0.8868, 0.2438, 0.9004]]}, "definitions": "The barrier for holes is the channel's valence edge less the insulator's, and that for electrons is the insulator's conduction edge less the channel's. By our own rule, the glass's valence edge passes over one filled level for every 20 anions, which in oxides usually puts it 0.2 to 0.7 eV under the highest, and with nitrogen can put it further. Its conduction edge passes over up to as many empty levels that are spread over fewer than ten atoms.", "notes_on_the_results": {"why_null": "Most of this design's stacks have no gap, so charge can cross their interfaces and pin the line-up. The mean barriers are left null, as are those of each stack with no gap."}, "run_times": ["r²SCAN and HSE06 on the channel in our DFT code, 2 runs (3 to 12 atoms): 8 to 30 s each on 16 vCPUs (AMD EPYC, Intel Xeon).", "melt, quench and vibrations of the glass with PET-MAD, 6 runs (133 atoms): 2,337 to 3,149 s each on 4 vCPUs (AMD EPYC).", "r²SCAN relaxation of the glass in our DFT code, 6 runs (133 atoms): 149 to 361 s each on 16 vCPUs (AMD EPYC, Intel Xeon).", "levels of the glass in our DFT code, once with HSE06 and twice with dielectric-dependent PBE0, 6 runs (133 atoms): 225 to 472 s each on 16 vCPUs (AMD EPYC, Intel Xeon).", "melt and quench of the film with PET-MAD, 16 runs (161 atoms): 2,232 to 3,647 s each on 4 vCPUs (AMD EPYC).", "relaxation of the sheet on the film with PET-MAD and D3, 16 runs (197 atoms): 511 to 706 s each on 4 vCPUs (AMD EPYC).", "r²SCAN+rVV10 relaxation of the stack in our DFT code, 16 runs (197 atoms): 86 to 236 s each on 16 vCPUs (AMD EPYC, Intel Xeon)."]}